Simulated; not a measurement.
{"formula": "Rb2KCdF6", "space_group": "P2_1/c", "property": "electric field gradients and quadrupole couplings", "method": {"name": "r²SCAN", "program": "dft", "known_error": "In our tests on 74 crystals, none a known magnet or with a U, 83 quadrupole couplings lay typically 10% from the measured ones, but small ones can be far off, and in four salts with nearly degenerate d orbitals Fe's Mössbauer splittings were mostly 1.6 to 3 times too large."}, "notes": ["The gradients are for atoms at rest. Vzz is the tensor's principal value of largest size. A coupling is the size of eQVzz/h, for the isotope's tabulated quadrupole moment Q (Stone, IAEA, INDC(NDS)-0833, 2021). A site's number counts its element's sites in the structure's order.", "The gradients are those of the magnetic state, whose order, uneven filling of the orbitals or slight distortion can give a site a gradient or an asymmetry that the structure's symmetry forbids. Where it makes a site's atoms differ, the largest is given. An NQR line leaves out the hyperfine field of that order, which would split it.", "The remaining notes are on the crystal's structure and ground state.", "Without a U, r²SCAN can turn an insulating oxide or halide with moments into a metal.", "r²SCAN can give a metal moments that are too large, or that the real one lacks, and can choose the wrong order."], "caution": "Some of these results are doubtful; see the notes after them.", "values": {"sites": {"Rb": {"Vzz_1e21_V_per_m2": -2.14, "asymmetry": 0.45, "isotope": "87Rb", "quadrupole_coupling_size_MHz": 6.92, "highest_NQR_line_MHz": 3.58}, "K": {"Vzz_1e21_V_per_m2": -0.21, "asymmetry": 0.63, "Vzz_axis": "at 23° to its shortest bond (to F)", "isotope": "39K", "quadrupole_coupling_size_MHz": 0.307, "highest_NQR_line_MHz": 0.163}, "Cd": {"Vzz_1e21_V_per_m2": 0.42, "asymmetry": 0.59}, "F1": {"Vzz_1e21_V_per_m2": 11.9, "asymmetry": 0.01}, "F2": {"Vzz_1e21_V_per_m2": 11.9, "asymmetry": 0.05}, "F3": {"Vzz_1e21_V_per_m2": 11.5, "asymmetry": 0.06}}}, "structure": {"cell": {"a": 6.39, "b": 6.535, "c": 11.102, "beta": 124.94}, "sites": [["Rb", "4e", 0.2607, 0.0432, 0.7503], ["K", "2a", 0, 0, 0], ["Cd", "2d", 0.5, 0, 0.5], ["F", "4e", 0.1986, 0.0253, 0.2727], ["F", "4e", 0.268, 0.688, 0.0362], ["F", "4e", 0.3585, 0.2331, 0.0434]], "relaxed_in": "r²SCAN", "starting_structure": "a calculated one from the Alexandria database"}, "ground_state": {"method": "r²SCAN", "program": "dft", "energy_above_hull_meV_per_atom": 17, "magnetic_order": "ferromagnetic", "kind_of_order_is_decided_in_this_method": false}, "notes_on_the_results": {"notes": ["At Rb, Cd, F1, F2 and F3, a coarser mesh of k-points may change the gradient by up to a quarter, or by 0.04 × 10²¹ V/m² where it is small.", "The remaining notes are on the crystal's structure and ground state.", "The magnetic order is undecided, since the lowest states are too close to rank with confidence."]}, "run_times": {"this_property": ["r²SCAN single point with electric field gradients, 2 runs (20 atoms, spin-polarised): 2.5 min (240 k-points) and 4.5 min (490 k-points) on 16 vCPUs (Intel Xeon)."]}}